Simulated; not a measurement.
{"formula": "C9H7ClO2", "space_group": "P2_1/c", "property": "spin–orbit splittings at the band edges", "method": {"name": "r²SCAN with spin–orbit coupling", "program": "dft", "known_error": "In our tests on 11 semiconductors with no atom heavier than tellurium, r²SCAN's split-off energies were typically 5% under the measured ones (in Carrier and Wei, arXiv:cond-mat/0403409), while its gaps are usually too narrow, and its spin splittings have had only one test against measurement (Sakano et al., arXiv:1205.3005)."}, "notes": ["The bands, and so the gap, were made self-consistent with spin–orbit coupling, with no atom moved.", "The crystal has an inversion, which with time reversal keeps every level twofold, so no band's spins are split.", "Coordinates of k are in the reciprocal axes of the conventional cell.", "The remaining notes are on the crystal's structure and ground state.", "In a crystal of molecules, the gap in r²SCAN+rVV10 was typically 35 to 45% narrower than by G₀W₀ in our tests."], "values": {"r²SCAN_gap_without_the_coupling_eV": 4.61, "r²SCAN_gap_with_the_coupling_eV": 4.61, "valence_top_at": "zone-boundary point k = (0.5, 0, 0)", "conduction_bottom_at": "near k = (0, 0.33, 0)", "valence_spin_splitting_meV": 0, "valence_spin_splitting_coefficient_α_eV_Å": 0, "conduction_spin_splitting_meV": 0, "conduction_spin_splitting_coefficient_α_eV_Å": 0}, "structure": {"cell": {"a": 5.566, "b": 11.186, "c": 11.699, "beta": 99.58}, "sites": [["C", "4e", 0.0303, 0.1778, 0.2225], ["C", "4e", 0.047, 0.185, 0.3576], ["C", "4e", 0.1489, 0.0501, 0.2346], ["C", "4e", 0.1655, 0.0575, 0.3693], ["C", "4e", 0.2896, 0.2323, 0.2343], ["C", "4e", 0.3055, 0.2413, 0.3705], ["C", "4e", 0.3901, 0.1498, 0.9354], ["C", "4e", 0.4091, 0.1067, 0.2456], ["C", "4e", 0.4258, 0.1142, 0.3801], ["H", "4e", 0.094, 0.7193, 0.0973], ["H", "4e", 0.0856, 0.526, 0.6803], ["H", "4e", 0.1231, 0.7061, 0.342], ["H", "4e", 0.1143, 0.514, 0.9236], ["H", "4e", 0.3262, 0.553, 0.5161], ["H", "4e", 0.4145, 0.5916, 0.0568], ["H", "4e", 0.4457, 0.5772, 0.2995], ["O", "4e", 0.2484, 0.0773, 0.9676], ["O", "4e", 0.3722, 0.6349, 0.5495], ["Cl", "4e", 0.3733, 0.1505, 0.6483]], "relaxed_in": "r²SCAN+rVV10", "starting_structure": "a measured one from the Crystallography Open Database"}, "ground_state": {"method": "r²SCAN+rVV10", "program": "dft", "energy_above_hull_meV_per_atom": 480, "magnetic_order": "none"}, "notes_on_the_results": {"notes": ["Without the coupling, neither edge is a threefold level that lies clear of the other bands, so no split-off energy is given.", "The remaining notes are on the crystal's structure and ground state.", "Its volume ends 6% smaller than in the measured structure from which it began. The calculation leaves out thermal and zero-point expansion."]}, "run_times": {"this_property": ["r²SCAN single point, 2 runs (76 atoms): 15 s (16 k-points) and 38 s (72 k-points) on 16 vCPUs (Intel Xeon).", "r²SCAN single point with band energies, 3 runs (76 atoms, 16 k-points): from 39 s (bands at 37 k-points) to 59 s (bands at 63 k-points) on 16 vCPUs (Intel Xeon), summing to 2.4 min.", "r²SCAN+SOC single point with band energies (76 atoms, 16 k-points, with a search for the band edges over many further k-points): 74 s on 16 vCPUs (Intel Xeon).", "Together these used 72 vCPU-minutes."]}}